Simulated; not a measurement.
{"formula": "K2PmYS4", "space_group": "P2/m", "property": "effective masses", "method": {"name": "r²SCAN+rVV10 without spin–orbit coupling or phonons, as the bare bands' conductivity masses, averaged over each edge's carriers at 300 K", "program": "Our DFT code and BoltzTraP2 26.3.1", "known_error": "We have no test with 4f electrons in the core, and in our tests against HSE06 with spin–orbit coupling, r²SCAN's mean masses were 8% off for the electrons of 12 semiconductors and 13% off for the holes of nine, which were mostly too light."}, "notes": ["A carrier's mass is the harmonic mean over directions.", "The distance to the next band is the least at one k-point, among the states within 0.1 eV of the edge.", "Real 4f levels, which are left out, can lie within the gap, and then take the place of a band edge.", "Coordinates of k are in the reciprocal axes of the conventional cell.", "The remaining notes are on the crystal's structure and ground state.", "Pm is calculated as trivalent, with its 4f electrons held in the core, so their moment and levels are left out. Its PAW file is pslibrary's, regenerated with an added f projector that was set by agreement with VASP.", "The gap in r²SCAN+rVV10 is usually too narrow, but the 4f levels that are left out, above all Pr's and Tb's, can really lie inside a wide gap, and make the real one narrower still."], "structure": {"cell": {"a": 7.073, "b": 4.083, "c": 7.649, "beta": 107.95}, "sites": [["K", "1a", 0, 0, 0], ["K", "1e", 0.5, 0.5, 0], ["Pm", "1f", 0, 0.5, 0.5], ["Y", "1g", 0.5, 0, 0.5], ["S", "2m", 0.2421, 0, 0.7083], ["S", "2n", 0.2705, 0.5, 0.2944]], "relaxed_in": "r²SCAN+rVV10", "starting_structure": "a calculated one from the Alexandria database"}, "values": {"electron_mass_mₑ": 0.6, "electron_masses_by_direction_mₑ": {"along b": 0.52, "along a": 0.56, "normal to the ab plane": 0.76}, "electron_density_of_states_mass_mₑ": 1.2, "effective_density_of_conduction_states_at_300_K_per_cm3": 3.1e+19, "conduction_bottom_at": "zone-boundary point k = (0.5, 0.5, −0.5)", "distance_to_the_next_conduction_band_eV": 0.02, "hole_mass_mₑ": 0.89, "hole_masses_by_direction_mₑ": {"along b": 0.65, "along a": 0.66, "normal to the ab plane": 3.5}, "hole_density_of_states_mass_mₑ": 1.7, "effective_density_of_valence_states_at_300_K_per_cm3": 5.5e+19, "valence_top_at": "Γ", "distance_to_the_next_valence_band_eV": 0.0}, "ground_state": {"method": "r²SCAN+rVV10", "program": "our DFT code", "energy_above_hull_meV_per_atom": 3, "magnetic_order_without_4f_moments": "none"}, "notes_on_the_results": {"notes": ["The conduction band comes within 0.02 eV of its bottom at Γ too.", "Two bands meet at the valence top, to within 5 meV."]}, "run_times": {"this_property": ["Our DFT code, r²SCAN+rVV10 single point with band energies (8 atoms, 48 k-points, bands at 75 k-points): 12 s on 4 vCPUs (Intel Xeon).", "Our DFT code, r²SCAN+rVV10 single point with band energies, 4 runs (8 atoms, 48 k-points): from 12 s (bands at 282 k-points) to 15 s (bands at 320 k-points) on 16 vCPUs (Intel Xeon), summing to 53 s.", "BoltzTraP2, band interpolation and Boltzmann transport (8 atoms, 5 bands, 581 irreducible k-points): 5 s on 4 vCPUs (AMD EPYC).", "Together these used 15 vCPU-minutes."]}}